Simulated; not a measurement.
{"formula": "Mg3NiO4", "space_group": "Cmmm", "property": "quasiparticle band gap", "method": {"name": "G₀W₀ from r²SCAN, without phonons or spin–orbit coupling, but for the values that name the coupling", "program": "VASP 6.6.1", "known_error": "In our tests on 16 magnetic insulators of 3d metals, G₀W₀ from r²SCAN missed the measured gap, mostly an optical one, by 0.35 eV on average and by 1.1 at worst, and was usually too narrow."}, "notes": ["The d orbitals of Ni are filled as in the ground state, but neither r²SCAN nor G₀W₀ has a U.", "Whether the gap is direct is judged in the zone of the magnetic cell, which is twice as large as the crystal's primitive cell and folds its bands.", "Excitations within a partly filled d shell can absorb light far below this gap.", "VASP gives the quasiparticle levels, in the ground state's magnetic order, and our own scripts extrapolate them in k-points and basis and interpolate them between k-points.", "The remaining notes are on the crystal's structure and ground state.", "r²SCAN+U can choose the wrong magnetic order, or give one to a crystal that really has none."], "caution": "Some of these results are doubtful; see the notes after them.", "values": {"band_gap_eV": 5.68, "gap_type": "direct, or nearly so", "least_direct_gap_eV": 5.68, "numerical_error_eV": 0.15, "band_gap_with_spin_orbit_eV": 5.67, "band_gap_in_r²SCAN_eV": 3.02, "quasiparticle_weight_at_valence_top": 0.71, "quasiparticle_weight_at_conduction_bottom": 0.7}, "structure": {"cell": {"a": 5.927, "b": 8.39, "c": 2.973}, "sites": [["Mg", "2a", 0, 0, 0], ["Mg", "4f", 0.25, 0.25, 0.5], ["Ni", "2b", 0.5, 0, 0], ["O", "4h", 0.2478, 0, 0.5], ["O", "4i", 0, 0.2484, 0]], "relaxed_in": "r²SCAN+U (U = 2.4 eV on Ni)", "starting_structure": "a calculated one from the Open Quantum Materials Database"}, "ground_state": {"method": "r²SCAN+U", "program": "our DFT code", "energy_above_hull_meV_per_atom": 8, "band_gap_eV": 4.02, "magnetic_order": "antiferromagnetic"}, "notes_on_the_results": {"notes": ["Other k-points, in another valley or along a flat band, lie so near an edge in energy that whether the gap is direct is too close to tell.", "In r²SCAN+U the valence-band top lies elsewhere.", "In r²SCAN+U the conduction-band bottom lies elsewhere.", "By their charge within the atoms' spheres, the states at the top are 72% Ni d and 20% O p, and those at the bottom 78% Ni d. In these runs r²SCAN's own gap is 3.02 eV, and these two states lie 3.14 eV apart in it. The electrons' permittivity ε∞, in the RPA on r²SCAN's orbitals, is 3.4 on the finest mesh. The quasiparticles' weights Z are 0.71 at the top and 0.70 at the bottom.", "Convergence: meshes of 4 and 16 k-points, with the screening and the empty bands cut off at 100 eV, put the two edge states 5.95 eV apart. Extrapolating the mesh changes that by +0.02 eV, and extrapolating the basis by −0.29 eV. These steps are numerical, and only their sum is G₀W₀'s gap. The basis's effect was found on a coarse mesh, with cutoffs of up to 370 eV, and carried to these states by a fit on their orbitals. The gap's numerical error is about ±0.15 eV, mostly from the basis.", "With spin–orbit coupling and the spins along c, the gap is 5.67 eV. The shifts are those of like states in self-consistent r²SCAN+U, at the edges' k-points and others near them in energy. That run has a U of 4 eV, starts from the collinear filling of the d orbitals, and tries no other.", "The remaining notes are on the crystal's structure and ground state.", "The crystal lies 8 meV per atom above another structure of this formula, one from the Materials Project in space group Pm-3m."]}, "run_times": {"this_property": ["Our DFT code, r²SCAN+U single point with band energies (16 atoms, 270 k-points, bands at 2 k-points, spin-polarised): 5 s on 16 vCPUs (AMD EPYC)."]}}